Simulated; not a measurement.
{"formula": "CaYSb", "space_group": "I4/mmm", "property": "electric field gradients and quadrupole couplings", "method": {"name": "r²SCAN+rVV10", "program": "dft", "known_error": "In our tests on 74 crystals, none a known magnet or with a U, 83 quadrupole couplings lay typically 10% from the measured ones, but small ones can be far off, and in four salts with nearly degenerate d orbitals Fe's Mössbauer splittings were mostly 1.6 to 3 times too large."}, "notes": ["The gradients are for atoms at rest. Vzz is the tensor's principal value of largest size. A coupling is the size of eQVzz/h, for the isotope's tabulated quadrupole moment Q (Stone, IAEA, INDC(NDS)-0833, 2021).", "Spin–orbit coupling is left out, which can move the gradients at and beside Sb. In our tests it moved some heavy elements' by next to nothing, and Bi's in Bi₂Se₃ by over half.", "The gradients are those of the magnetic state, whose order, uneven filling of the orbitals or slight distortion can give a site a gradient or an asymmetry that the structure's symmetry forbids. Where it makes a site's atoms differ, the largest is given. An NQR line leaves out the hyperfine field of that order, which would split it."], "caution": "Some of these results are doubtful; see the notes after them.", "values": {"sites": {"Ca": {"Vzz_1e21_V_per_m2": 2.25, "asymmetry": 0.2, "isotope": "43Ca", "quadrupole_coupling_size_MHz": 2.22, "highest_NQR_line_MHz": 0.474}, "Y": {"Vzz_1e21_V_per_m2": -4.32, "asymmetry": 0.0}, "Sb": {"Vzz_1e21_V_per_m2": -1.44, "asymmetry": 0.0, "Vzz_axis": "along c (towards a neighbouring Y)", "isotope": "121Sb", "quadrupole_coupling_size_MHz": 18.9, "highest_NQR_line_MHz": 5.67}}}, "structure": {"cell": {"a": 4.513, "c": 16.877}, "sites": [["Ca", "4c", 0, 0.5, 0], ["Y", "4e", 0, 0, 0.1804], ["Sb", "4e", 0, 0, 0.3624]], "relaxed_in": "r²SCAN+rVV10", "starting_structure": "a calculated one from the Alexandria database"}, "ground_state": {"method": "r²SCAN+rVV10", "program": "dft", "energy_above_hull_meV_per_atom": 78, "magnetic_order": "ferromagnetic", "kind_of_order_is_decided_in_this_method": false}, "notes_on_the_results": {"notes": ["By Löwdin's projections, Sb's p orbital along the axis of Vzz holds 1.36 electrons, and the two across it 1.34 each on average. These counts move charge from anions to cations, so they compare only between sites with like neighbours, and to about 0.03 electron. In our tests an imbalance of under 0.2 electron followed the gradient poorly.", "At Ca and Y, a coarser mesh of k-points may change the gradient by up to a quarter, or by 0.04 × 10²¹ V/m² where it is small.", "The remaining notes are on the crystal's structure and ground state.", "DFT often gives a metal weak moments that the real one lacks, so this one's may not be real."]}, "run_times": {"this_property": ["r²SCAN+rVV10 single point with electric field gradients, 2 runs (6 atoms, spin-polarised): 23 s (1,125 k-points) and 37 s (2,352 k-points) on 16 vCPUs (AMD EPYC).", "r²SCAN+rVV10 single point (6 atoms, 512 k-points, spin-polarised): 49 s on 4 vCPUs (AMD EPYC).", "Together these used 19 vCPU-minutes."]}}